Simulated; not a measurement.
{"formula": "SrAgRu2O8", "space_group": "C2/m", "property": "plasma frequency and Fermi velocity", "method": {"name": "r²SCAN", "program": "The DFT code and BoltzTraP2 26.3.1", "known_error": "In our tests on 28 metals, its plasma frequencies missed the measured ones by 13% in the median and were mostly too high, most of all in the magnets Fe and FeSn, at 1.7 and 2.6 times the measured."}, "notes": ["BoltzTraP2 interpolated the bands from 2289 irreducible k-points. The sums over the Fermi surface are at 300 K, without spin–orbit coupling. The plasma frequency is Drude's, unscreened. All electrons are taken to have one mean free path λ, which isn't calculated. Correlations that make electrons heavier are left out.", "These are the figures of the magnetic order that is given, and can change much with that order.", "The remaining notes are on the crystal's structure and ground state.", "Without a U, r²SCAN can turn an insulating oxide or halide with moments into a metal.", "r²SCAN can give a metal moments that are too large, or that the real one lacks, and can choose the wrong order."], "caution": "The crystal's structure or ground state is in some doubt; see the notes after the results.", "values": {"plasma_frequency_eV": 0.79, "rms_fermi_velocity_1e5_m_per_s": 0.92, "resistivity_times_mean_free_path_1e-16_ohm_m2": 80.4, "lowest_plasma_frequency_eV": 0.54, "highest_plasma_frequency_eV": 1.08, "resistivity_times_mean_free_path_along_best_axis_1e-16_ohm_m2": 45.9, "resistivity_times_mean_free_path_along_worst_axis_1e-16_ohm_m2": 148, "spin_polarisation_of_current_percent": 100}, "structure": {"cell": {"a": 8.537, "b": 6.08, "c": 7.619, "beta": 93.55}, "sites": [["Ag", "2a", 0, 0, 0], ["Sr", "2c", 0, 0, 0.5], ["Ru", "4i", 0.3823, 0, 0.2357], ["O", "4i", 0.2587, 0, 0.0457], ["O", "4i", 0.2841, 0, 0.4315], ["O", "8j", 0.0068, 0.2552, 0.7625]], "relaxed_in": "r²SCAN", "starting_structure": "a calculated one from the Alexandria database"}, "ground_state": {"method": "r²SCAN", "program": "dft", "energy_above_hull_meV_per_atom": 103, "magnetic_order": "ferromagnetic"}, "notes_on_the_results": {"notes": ["The plasma frequency is 1.08 eV along b, 0.64 at 19° from c and 0.54 at 19° from the normal to the bc plane, with a root mean square of 0.79.", "The resistivity times λ is 45.9 × 10⁻¹⁶ Ω m² along b, 114 at 18° from c and 148 at 18° from the normal to the bc plane, with a harmonic mean of 80.4.", "The mean plasma frequency is 0.79 eV for the majority spin and 0.00 eV for the minority spin, which add in squares. In these sums the two spins have 0.46 and 0.00 states per eV and atom. With one relaxation time, the current's spin polarisation is 100%, in favour of the majority spin.", "The remaining notes are on the crystal's structure and ground state.", "The ground state leaves out spin–orbit coupling, which is strong on Ru, and can change or remove the moments, and with them the order and any gap."]}, "run_times": {"this_property": ["r²SCAN single point with band energies, 9 runs (12 atoms, 512 k-points, spin-polarised): from 37 s (bands at 105 k-points) to 64 s (bands at 763 k-points) on 16 vCPUs (AMD EPYC), summing to 7.1 min.", "BoltzTraP2, band interpolation and Boltzmann transport, 4 runs (12 atoms, 4 bands): from 4 s (105 irreducible k-points) to 25 s (2,289 irreducible k-points) on 4 vCPUs (AMD EPYC), summing to 38 s.", "Together these used 1.9 vCPU-hours."]}}